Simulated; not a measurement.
{"formula": "V2CoRh9", "space_group": "P4/mmm", "property": "Bader charges", "method": {"name": "r²SCAN, with Bader's analysis of the density", "program": "our DFT code", "known_error": "In our tests on over 100 crystals, our DFT code's and VASP's mean charges of an element differed by 0.01 e in the median, and by about 0.3 e at most, in perchlorates, where our DFT code's match a calculation with all the electrons."}, "notes": ["Sites are numbered by element in the order of the structure's list, and are given only where an element's atoms differ by 0.05 e or more.", "A Bader charge is not an oxidation state: in a salt it's usually smaller, and in an alloy it also counts how the atoms share the space.", "Our own script averages the atoms' charges, and gives any maximum of the density on a bond between two like atoms of a non-metal or metalloid to those atoms.", "Electrons between the atoms, as in an electride, count as an atom's unless the density has a maximum there.", "The remaining notes are on the crystal's structure and ground state.", "r²SCAN puts the magnetic metals Cr, Fe and Co too low in energy beside many of their compounds, so one that has been made can seem unstable, most of all where that element is among its competing phases.", "r²SCAN can give a metal moments that are too large, or that the real one lacks, and can choose the wrong order."], "values": {"mean_charges_e": {"V": 1.3, "Co": 0.49, "Rh": -0.34}, "charges_of_unlike_sites_e": {"Rh1": -0.23, "Rh2": -0.41, "Rh3": -0.4, "Rh4": -0.31}, "mean_basin_volumes_Å3": {"V": 9.0, "Co": 10.4, "Rh": 14.7}}, "structure": {"cell": {"a": 3.77, "c": 11.3}, "sites": [["V", "2g", 0, 0, 0.3292], ["Co", "1a", 0, 0, 0], ["Rh", "1c", 0.5, 0.5, 0], ["Rh", "2e", 0, 0.5, 0.5], ["Rh", "2h", 0.5, 0.5, 0.3344], ["Rh", "4i", 0, 0.5, 0.1693]], "relaxed_in": "r²SCAN", "starting_structure": "a calculated one from the Alexandria database"}, "ground_state": {"method": "r²SCAN", "program": "our DFT code", "energy_above_hull_meV_per_atom": 20, "magnetic_order": "antiferromagnetic"}, "run_times": {"this_property": ["Our DFT code, r²SCAN single point with Bader charges (24 atoms, 400 k-points, spin-polarised): 10 min on 16 vCPUs (Intel Xeon)."]}}